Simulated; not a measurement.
{"formula": "Cs2Hg2GeBr4", "space_group": "I4/mmm", "property": "effective masses", "method": {"name": "r²SCAN+rVV10 without spin–orbit coupling or phonons, as the bare bands' conductivity masses, averaged over each edge's carriers at 300 K", "program": "The DFT code and BoltzTraP2 26.3.1"}, "notes": ["A carrier's mass is the harmonic mean over directions.", "The distance to the next band is the least at one k-point, among the states within 0.1 eV of the edge.", "Spin–orbit coupling on its heavy atoms can change the masses markedly.", "Coordinates of k are in the reciprocal axes of the conventional cell.", "The remaining notes are on the crystal's structure and ground state.", "With spin–orbit coupling a gap in r²SCAN+rVV10 is usually too narrow, so it needn't be nearer the real one than the gap without."], "caution": "Some of these results are doubtful; see the notes after them.", "values": {"electron_mass_mₑ": 0.09, "electron_masses_by_direction_mₑ": {"in the ab plane": 0.67, "along c": 0.033}, "electron_density_of_states_mass_mₑ": 0.61, "effective_density_of_conduction_states_at_300_K_per_cm3": 1.2e+19, "conduction_bottom_at": "zone-boundary point k = (0.5, 0, 0.5)", "distance_to_the_next_conduction_band_eV": 2.69, "hole_mass_mₑ": 0.24, "hole_masses_by_direction_mₑ": {"in the ab plane": 0.44, "along c": 0.12}, "hole_density_of_states_mass_mₑ": 0.45, "effective_density_of_valence_states_at_300_K_per_cm3": 7.6e+18, "valence_top_at": "near k = (0, 0, 0.45)", "distance_to_the_next_valence_band_eV": 1.67}, "structure": {"cell": {"a": 8.408, "c": 8.385}, "sites": [["Cs", "4d", 0, 0.5, 0.25], ["Hg", "4e", 0, 0, 0.329], ["Ge", "2a", 0, 0, 0], ["Br", "8h", 0.2332, 0.2332, 0]], "relaxed_in": "r²SCAN+rVV10", "starting_structure": "a calculated one from the Alexandria database"}, "ground_state": {"method": "r²SCAN+rVV10", "program": "dft", "energy_above_hull_meV_per_atom": 33, "magnetic_order": "none"}, "notes_on_the_results": {"notes": ["The gap of these bands, 0.14 eV, is well under HSE06's, 0.24, so a light band's mass is probably too light.", "The remaining notes are on the crystal's structure and ground state.", "In r²SCAN+rVV10, a gap as narrow as this crystal's is often half the real one, or less."], "on_the_method": {"known_error": "These bands' gap is far from HSE06's, which our tests don't cover, and a light band's mass can then be off by a factor of two or more."}}, "run_times": {"this_property": ["r²SCAN+rVV10 single point with band energies (9 atoms, 72 k-points, bands at 27 k-points): 16 s on 4 vCPUs (Intel Xeon).", "r²SCAN+rVV10 single point with band energies, 5 runs (9 atoms, 72 k-points): from 5 s (bands at 97 k-points) to 26 s (bands at 320 k-points) on 16 vCPUs, summing to 63 s.", "BoltzTraP2, band interpolation and Boltzmann transport (9 atoms, 2 bands, 607 irreducible k-points): 9 s on 4 vCPUs (AMD EPYC).", "Together these used 18 vCPU-minutes."]}}